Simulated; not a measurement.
{"formula": "Cs4K2CuSi2O8", "space_group": "P4_2/mnm", "property": "magnetic ordering temperature, exchange couplings and magnons", "method": {"name": "r²SCAN+U (U = 3 eV on Cu) fit to collinear orders' energies, with a classical Monte Carlo", "program": "The DFT code and UppASD 6.0.2", "known_error": "Our tests had too few crystals with such spins to give its error."}, "notes": ["These values belong to the calculated collinear order, which may well not be the real one, and another order would have others.", "The couplings are from the energies of collinear orders, with the relaxed crystal held. 7 runs were made, in cells of up to 68 atoms. The k-meshes have 8 to 16 points.", "Without a U, this fit gave KCuF₃ five times its measured temperature, so with spins on Cu its temperatures may be far too high.", "The model leaves out anisotropy, which can hold a collinear order against a small gain.", "The Curie–Weiss temperature is much rougher than an ordering temperature, and can have the wrong sign where couplings compete.", "A coupling's neighbours are the number of such pairs that an atom of its first site has, on average.", "With the same couplings, quantum spins S would have mean-field and Curie–Weiss temperatures (S + 1)/S times as large as these classical ones.", "With a U the couplings and magnons may still be too strong. Classical spins order too low, which can hide that in the temperature.", "The remaining notes are on the crystal's structure and ground state.", "In our tests on ten oxides and oxychlorides of divalent Cu, the gap in r²SCAN with a U missed measured ones by 0.4 eV on average, and was from 1.0 too narrow to 0.4 too wide.", "r²SCAN+U can choose the wrong magnetic order, or give one to a crystal that really has none."], "caution": "Some of these results are doubtful; see the notes after them.", "structure": {"cell": {"a": 10.468, "c": 6.106}, "sites": [["Cs", "8i", 0.1383, 0.6141, 0], ["K", "4f", 0.3973, 0.3973, 0], ["Cu", "2a", 0, 0, 0], ["Si", "4f", 0.1757, 0.1757, 0], ["O", "8i", 0.1478, 0.3286, 0], ["O", "8j", 0.1018, 0.1018, 0.2073]], "relaxed_in": "r²SCAN+U (U = 3 eV on Cu)", "starting_structure": "a measured one from the Crystallography Open Database"}, "values": {"curie_temperature_K": null, "mean_field_temperature_K": null, "curie_weiss_temperature_K": -0.72, "model_keeps_the_order": false, "magnon_bandwidth_meV": null, "mean_spins_with_what_they_induce_μB": {"Cu": 1.0}, "chief_couplings": [{"pair": "Cu–Cu", "distance_Å": 6.11, "neighbours": 2, "J_meV": -0.1}, {"pair": "Cu–Cu", "distance_Å": 8.01, "neighbours": 8, "J_meV": 0.0}]}, "ground_state": {"method": "r²SCAN+U", "program": "dft", "energy_above_hull_meV_per_atom": 0, "magnetic_order": "ferromagnetic", "kind_of_order_is_decided_in_this_method": false}, "notes_on_the_results": {"notes": ["They are fitted to E = −Σ J e·e over pairs of unit vectors, so a positive J favours parallel spins. There are 2 couplings, out to 8.0 Å, which take in those of longer bonds. The fit misses the energies by 0.00 meV per spin, where those energies span 0.20 meV per spin. One of the orders lies 0.19 meV per spin below the calculated order.", "All of one atom's couplings add up to: Cu −0.19 meV.", "Cooled in UppASD, the model ends in a spiral or canted state, 0.19 meV per spin below this order. In that state the Cu–Cu pairs at 6.11 Å that are parallel in this order have a mean cosine of −1.00, and the Cu–Cu pairs at 8.01 Å that are parallel in this order have a mean cosine of 0.00.", "In a classical Monte Carlo (UppASD) it is disordered even at a twenty-fifth of the 0.76 K of mean field, so no ordering temperature or magnons are given. Its couplings of over a twentieth of the strongest join the spins only into chains.", "The remaining notes are on the crystal's structure and ground state.", "The magnetic order is undecided, since the lowest states are too close to rank with confidence.", "The gap depends on the order: in r²SCAN+U and on the same k-points, another state, with opposed spins and no net moment, has a gap that is 0.06 eV wider."]}, "run_times": {"this_property": ["r²SCAN+U single point, 6 runs (spin-polarised): from 18 s (34 atoms, 16 k-points) to 34 s (68 atoms, 8 k-points) on 16 vCPUs (AMD EPYC), summing to 2.8 min.", "r²SCAN+U single point (34 atoms, 16 k-points, spin-polarised): 39 s on 4 vCPUs (AMD EPYC).", "UppASD, classical Heisenberg Monte Carlo temperature scan with the model's ground state (2 spins and 10 couplings per cell, supercells of some thousands of spins): 9 s on 16 vCPUs (AMD EPYC).", "Together these used 49 vCPU-minutes."]}}